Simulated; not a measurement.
{"material": "amorphous SiO₂/largely crystalline HfO₂ with an oxide layer of 50% Gd and 50% P", "family": "dipole layers between amorphous silica and largely crystalline hafnia", "design": {"dopant": "P", "codopant": "Gd", "share": 50}, "added_cations_1e14_per_cm2": {"Gd": 3.63, "P": 3.63}, "method": "Learned potentials made this structure. NEP89 quenched the two films, and PET-MAD relaxed them, and then, with every mass set to 25 u, melted the middle of the stack at 5000 K, held it at 3200 K for 4.5 ps, cooled it to 1400 K in 9 ps and then to 100 K, and relaxed it. r²SCAN in VASP at 420 eV (PAW, Γ point, dipole correction) then relaxed it for up to 12 steps, towards 0.12 eV/Å. Atoms tagged 0 stayed where the potentials put them, and those tagged 2 moved as one body. A threshold shift is the vacuum step of a blank, which is the same stack with a layer of HfO₂, less this stack's. The learned potential is poor for open 4f shells, so it melted Y in place of Gd, and only the DFT relaxation tells the two apart. There Gd is trivalent, with its 4f electrons held in the core, so their levels are left out of the gap. In trials with P alone, no chain of bonds joined the silica to the hafnia in 3 of 16 cells. The shift of such a cell is that of two separate faces with the oxide between them, and not of a bonded gate stack. Our DFT code has no PAW file of Eu, Gd or Yb with 4f in the core, so VASP calculated these cells. The undoped ones are our DFT code's.", "check_against_measurements": "This method missed its check: for six elements, differences between mean shifts were 0.32 V off, where 0.25 was allowed and predicting no change gives 0.44. That supports a large change's direction, and not its size. The other quantities are unchecked. Measured with Gd alone, in other stacks: about −0.35 V from a cap of unknown dose, though +0.11 V without the gate's silicon overlayer (Caraveo-Frescas et al., Applied Physics Letters, 2012). No measured shift was compared for P.", "limits": "There is no silicon channel, gate metal or fixed charge, and the layer was put at the interface by hand. The potentials have no explicit long-range electrostatics. PET-MAD's energies favour large dipoles more than r²SCAN's do, so it probably exaggerates differences between layers. The slab's free faces can set its gap. The melt's height is fixed by an assumed volume for each oxide, which the added thickness mostly repeats.", "note": "This is one small glass. Its step scatters from glass to glass by 0.6 to 1.2 V, depending on the layer, so only the mean of many is a prediction. A state's shares are of its weight inside VASP's PAW spheres, and another division would give other shares.", "zero_of_the_shifts": "The blank only adds HfO₂ to HfO₂, which should shift nothing, yet its vacuum step lies 0.26 ± 0.05 V from that of the stack with no layer, for an unknown cause. So the zero of these shifts is unsure by about that much, and those from the blank were mostly more negative than the measured ones.", "threshold_shift_of_all_cells_V": {"mean": -0.364, "standard_error": 0.089, "cells": 127, "mean_from_the_stack_with_no_layer": -0.092}, "r2SCAN": {"vacuum_step_hafnia_less_silica_eV": 2.685, "slab_gap_eV": 0.532, "highest_filled_state_shares": {"O": 0.94, "Si": 0.0, "Hf": 0.06, "P": 0.0, "Gd": 0.0}, "lowest_empty_state_shares": {"O": 0.6, "Si": 0.4, "Hf": 0.0, "P": 0.0, "Gd": 0.0}, "threshold_shift_V": -3.433, "largest_force_left_eV_per_angstrom": 0.203, "dopants": {"Gd": {"effective_coordination_number": 5.24, "oxygen_bond_angstrom": 2.293, "share_of_its_oxygens_on_Si": 0.11, "share_of_its_oxygens_on_Hf": 0.47}, "P": {"effective_coordination_number": 3.94, "oxygen_bond_angstrom": 1.536, "share_of_its_oxygens_on_Si": 0.06, "share_of_its_oxygens_on_Hf": 0.5}}, "Si_O_Si_bridges": 46, "oxygens_on_one_Si": 3, "O_O_bonds": 0}, "structure_from_the_learned_potentials": {"cell_angstrom": [10.5, 10.5, 30.0], "elements": "O Si Si O Si Si O O O O O O O O Si Si O Si O O Si O Si O O O O O O O O O Si Si Si Si O Si O O O O O O O O O Si Si Si O O Si O Si Si Si O O Si O Si O O O O O O O O Si O O O O Hf O Hf Hf O O Hf O O Hf O O O O O O O O O Hf O O O O Hf Hf O Hf Hf Hf O O Hf O Hf O O Hf Hf Hf O Hf O Hf Hf O Hf O O O O O O O O O O O O Hf O O Hf O O Hf Hf O O O O P O O P Gd O P O O O O Gd Gd O O O O Gd O P O O", "tags": "001111010100100111101010100001111000001110011111100001000101111000001001212112212111211222221112121212211222212222211212111111122121111222211212111111111111111111111111", "positions_angstrom": [[3.792, 8.636, 7.818], [7.759, 6.128, 6.085], [9.579, 1.147, 9.599], [5.273, 9.55, 12.487], [0.006, 8.751, 9.08], [1.976, 9.674, 11.24], [2.529, 9.743, 5.889], [4.312, 5.223, 10.024], [0.84, 8.974, 7.692], [9.658, 7.389, 9.072], [9.82, 1.981, 8.221], [0.315, 0.647, 6.201], [0.943, 8.776, 10.395], [5.934, 2.507, 5.795], [5.158, 8.145, 8.559], [5.14, 0.604, 12.937], [8.136, 3.318, 11.913], [3.125, 1.234, 9.234], [4.089, 1.491, 12.089], [5.305, 6.587, 8.177], [0.726, 1.768, 12.189], [7.894, 6.068, 7.696], [5.046, 5.381, 11.489], [7.062, 10.428, 5.749], [6.657, 5.346, 11.474], [6.581, 5.103, 5.637], [7.075, 1.338, 7.947], [5.059, 8.904, 5.512], [7.426, 7.683, 5.676], [5.056, 8.419, 10.14], [2.95, 8.62, 11.947], [6.166, 2.672, 10.278], [8.244, 4.914, 11.559], [0.003, 4.905, 6.224], [1.467, 10.311, 6.974], [2.9, 5.617, 6.018], [6.392, 8.9, 7.817], [5.436, 4.038, 6.102], [4.297, 4.098, 12.174], [4.71, 6.81, 12.169], [8.148, 1.184, 10.381], [0.161, 3.307, 6.071], [8.515, 2.015, 5.898], [9.259, 5.464, 12.644], [1.28, 0.217, 12.276], [0.129, 1.767, 10.66], [3.094, 2.655, 10.022], [7.3, 2.086, 11.402], [5.973, 2.026, 8.864], [7.073, 1.446, 6.328], [10.377, 5.223, 7.823], [4.625, 1.343, 8.526], [3.629, 8.592, 6.182], [8.776, 5.056, 10.003], [6.535, 8.962, 6.178], [9.963, 1.967, 6.601], [4.356, 5.309, 8.442], [1.867, 2.964, 12.241], [9.2, 5.596, 5.503], [3.373, 2.867, 11.648], [2.954, 0.006, 10.236], [4.523, 8.346, 11.695], [9.605, 10.085, 9.212], [1.372, 5.433, 5.55], [4.016, 4.548, 5.431], [2.956, 5.472, 7.644], [5.168, 4.098, 7.718], [2.117, 0.875, 8.047], [10.272, 2.16, 13.423], [3.246, 7.139, 5.61], [9.157, 5.873, 8.676], [6.59, 1.276, 12.582], [4.371, 7.196, 24.569], [5.451, 7.624, 16.58], [0.873, 10.01, 24.524], [6.089, 9.818, 20.386], [3.387, 0.956, 16.648], [0.873, 3.39, 23.034], [4.373, 8.642, 23.047], [9.323, 6.611, 19.838], [6.125, 4.805, 22.552], [2.763, 4.726, 20.269], [8.072, 3.37, 20.962], [5.298, 3.186, 18.254], [4.372, 3.389, 23.036], [2.708, 1.114, 19.438], [1.16, 5.914, 20.208], [6.125, 10.055, 22.562], [0.872, 4.756, 24.509], [7.87, 10.009, 24.523], [7.875, 4.756, 24.509], [2.623, 4.804, 22.553], [10.409, 0.907, 19.819], [5.98, 7.734, 19.348], [4.526, 1.269, 18.31], [7.87, 1.952, 24.565], [7.537, 9.928, 18.85], [7.87, 7.196, 24.568], [7.47, 4.762, 19.034], [6.122, 6.052, 24.139], [7.951, 7.901, 19.164], [4.37, 1.95, 24.567], [0.873, 8.643, 23.049], [0.984, 2.356, 18.929], [9.331, 0.243, 18.37], [2.623, 2.275, 22.752], [9.623, 7.529, 22.757], [7.872, 8.643, 23.048], [9.621, 10.056, 22.567], [6.241, 3.383, 20.061], [6.122, 7.529, 22.756], [2.622, 10.056, 22.565], [9.622, 6.05, 24.139], [9.621, 0.808, 24.148], [2.622, 6.051, 24.139], [4.677, 9.827, 18.711], [9.561, 4.656, 20.333], [0.872, 1.952, 24.564], [2.584, 9.851, 20.395], [6.122, 0.804, 24.146], [7.542, 2.776, 15.816], [0.674, 7.55, 19.259], [4.28, 8.982, 20.987], [5.828, 1.335, 20.016], [0.88, 3.473, 20.762], [9.767, 8.751, 18.256], [7.732, 8.73, 20.989], [9.621, 2.277, 22.754], [4.376, 10.008, 24.521], [0.297, 1.331, 17.287], [4.373, 4.755, 24.509], [7.829, 7.025, 17.267], [9.951, 3.832, 18.508], [2.213, 1.455, 14.565], [4.317, 7.782, 18.276], [9.623, 4.804, 22.552], [6.12, 2.276, 22.753], [7.871, 3.391, 23.035], [2.623, 7.53, 22.757], [4.437, 3.709, 20.904], [8.218, 4.156, 17.278], [2.622, 0.806, 24.147], [8.01, 2.039, 18.045], [0.872, 7.196, 24.568], [4.646, 0.711, 14.469], [0.696, 6.67, 17.242], [1.638, 6.087, 16.142], [3.843, 5.942, 19.004], [10.387, 9.211, 15.032], [3.549, 1.584, 15.26], [9.525, 7.495, 15.711], [6.306, 5.274, 16.429], [7.417, 1.499, 16.664], [7.336, 7.152, 14.913], [2.575, 3.627, 18.586], [8.454, 0.436, 16.237], [0.947, 6.483, 14.8], [4.01, 4.508, 17.018], [10.457, 4.457, 14.183], [4.088, 2.996, 15.375], [9.273, 5.01, 15.818], [0.938, 8.79, 20.847], [1.727, 4.553, 16.045], [0.162, 0.688, 15.192], [3.059, 6.598, 16.436], [6.669, 6.768, 16.212], [2.436, 8.503, 18.802], [6.038, 0.946, 16.842]]}, "structure_after_r2SCAN": {"cell_angstrom": [10.5, 10.5, 30.0], "elements": "O Si Si O Si Si O O O O O O O O Si Si O Si O O Si O Si O O O O O O O O O Si Si Si Si O Si O O O O O O O O O Si Si Si O O Si O Si Si Si O O Si O Si O O O O O O O O Si O O O O Hf O Hf Hf O O Hf O O Hf O O O O O O O O O Hf O O O O Hf Hf O Hf Hf Hf O O Hf O Hf O O Hf Hf Hf O Hf O Hf Hf O Hf O O O O O O O O O O O O Hf O O Hf O O Hf Hf O O O O P O O P Gd O P O O O O Gd Gd O O O O Gd O P O O", "tags": "001111010100100111101010100001111000001110011111100001000101111000001001212112212111211222221112121212211222212222211212111111122121111222211212111111111111111111111111", "positions_angstrom": [[3.792, 8.636, 7.818], [7.759, 6.128, 6.085], [9.651, 1.144, 9.62], [5.469, 9.417, 12.418], [0.059, 8.698, 9.098], [2.058, 9.507, 11.192], [2.529, 9.743, 5.889], [4.32, 5.174, 10.016], [0.84, 8.974, 7.692], [9.63, 7.399, 9.032], [9.82, 1.981, 8.221], [0.315, 0.647, 6.201], [1.094, 8.552, 10.319], [5.934, 2.507, 5.795], [5.158, 8.145, 8.559], [5.259, 0.437, 12.952], [8.206, 3.275, 11.919], [3.132, 1.172, 9.261], [4.212, 1.331, 12.076], [5.305, 6.587, 8.177], [0.768, 1.581, 12.19], [7.894, 6.068, 7.696], [5.078, 5.269, 11.485], [7.062, 10.428, 5.749], [6.683, 5.237, 11.403], [6.581, 5.103, 5.637], [7.075, 1.338, 7.947], [5.059, 8.904, 5.512], [7.426, 7.683, 5.676], [5.076, 8.351, 10.132], [3.067, 8.56, 11.978], [6.188, 2.56, 10.361], [8.284, 4.88, 11.56], [0.003, 4.905, 6.224], [1.467, 10.311, 6.974], [2.9, 5.617, 6.018], [6.392, 8.9, 7.817], [5.436, 4.038, 6.102], [4.332, 3.99, 12.157], [4.77, 6.7, 12.16], [8.201, 1.168, 10.365], [0.161, 3.307, 6.071], [8.515, 2.015, 5.898], [9.308, 5.439, 12.61], [1.246, 0.02, 12.13], [0.218, 1.774, 10.638], [3.102, 2.543, 10.113], [7.381, 2.019, 11.467], [6.0, 1.9, 8.962], [7.073, 1.446, 6.328], [10.377, 5.223, 7.823], [4.625, 1.343, 8.526], [3.629, 8.592, 6.182], [8.79, 5.028, 9.979], [6.535, 8.962, 6.178], [9.963, 1.967, 6.601], [4.356, 5.309, 8.442], [1.932, 2.741, 12.357], [9.2, 5.596, 5.503], [3.434, 2.708, 11.749], [3.006, -0.129, 10.171], [4.624, 8.238, 11.715], [9.737, 10.072, 9.302], [1.372, 5.433, 5.55], [4.016, 4.548, 5.431], [2.956, 5.472, 7.644], [5.168, 4.098, 7.718], [2.117, 0.875, 8.047], [10.23, 1.85, 13.36], [3.246, 7.139, 5.61], [9.157, 5.873, 8.676], [6.695, 1.165, 12.622], [4.506, 6.527, 24.428], [5.469, 7.065, 16.47], [1.009, 9.341, 24.383], [6.177, 9.164, 20.279], [3.475, 1.056, 16.584], [1.008, 2.721, 22.893], [4.509, 7.973, 22.906], [9.393, 5.951, 19.664], [6.26, 4.136, 22.411], [2.864, 4.11, 20.185], [8.195, 2.808, 20.805], [5.359, 2.572, 18.181], [4.507, 2.72, 22.895], [2.717, 0.466, 19.327], [1.232, 5.288, 20.117], [6.26, 9.386, 22.421], [1.007, 4.087, 24.368], [8.006, 9.34, 24.382], [8.01, 4.088, 24.368], [2.758, 4.135, 22.412], [10.378, 0.352, 19.719], [6.052, 7.158, 19.208], [4.572, 0.685, 18.3], [8.005, 1.283, 24.424], [7.575, 9.29, 18.726], [8.005, 6.528, 24.426], [7.39, 4.168, 18.862], [6.257, 5.383, 23.998], [8.013, 7.262, 19.046], [4.506, 1.281, 24.426], [1.008, 7.974, 22.908], [1.04, 1.726, 18.846], [9.351, -0.364, 18.291], [2.758, 1.606, 22.611], [9.758, 6.86, 22.616], [8.008, 7.974, 22.907], [9.756, 9.387, 22.426], [6.339, 2.763, 19.982], [6.257, 6.86, 22.615], [2.757, 9.387, 22.424], [9.757, 5.381, 23.998], [9.756, 0.139, 24.007], [2.757, 5.382, 23.998], [4.628, 9.225, 18.626], [9.757, 4.056, 20.286], [1.008, 1.283, 24.423], [2.729, 9.18, 20.266], [6.257, 0.135, 24.005], [7.535, 2.179, 15.778], [0.729, 6.928, 19.185], [4.399, 8.275, 20.853], [5.881, 0.691, 19.917], [0.992, 2.844, 20.648], [9.821, 8.137, 18.106], [7.83, 8.073, 20.845], [9.757, 1.608, 22.612], [4.512, 9.339, 24.38], [0.337, 0.687, 17.21], [4.509, 4.086, 24.368], [7.811, 6.423, 17.163], [9.991, 3.211, 18.422], [2.22, 0.911, 14.475], [4.366, 7.149, 18.193], [9.758, 4.135, 22.41], [6.256, 1.607, 22.612], [8.006, 2.722, 22.894], [2.758, 6.861, 22.616], [4.515, 3.044, 20.769], [8.27, 3.555, 17.25], [2.758, 0.138, 24.006], [8.031, 1.428, 17.991], [1.008, 6.527, 24.427], [4.674, 0.369, 14.44], [0.741, 6.081, 17.194], [1.675, 5.548, 16.085], [3.924, 5.324, 18.925], [10.378, 8.74, 14.794], [3.534, 1.323, 15.086], [9.544, 7.068, 15.707], [6.28, 4.711, 16.266], [7.415, 0.903, 16.624], [7.355, 6.609, 14.82], [2.609, 3.03, 18.512], [8.441, -0.154, 16.16], [1.006, 6.062, 14.774], [4.046, 3.841, 16.917], [10.446, 4.118, 14.107], [4.008, 2.735, 14.831], [9.254, 4.479, 15.756], [1.065, 8.164, 20.721], [1.692, 4.026, 15.897], [0.086, 0.223, 15.094], [3.101, 5.998, 16.383], [6.669, 6.188, 16.098], [2.49, 7.835, 18.684], [6.045, 0.333, 16.8]]}, "run_times": ["melt and quench of 2 cells with the learned potential PET-MAD, 64 runs (168 atoms): 2,026 to 5,715 s each on 4 vCPUs (AMD EPYC, Intel Xeon).", "r²SCAN relaxation in VASP, 127 runs (168 atoms): 1,042 to 12,945 s each on 16 vCPUs (AMD EPYC, Intel Xeon).", "HSE06 single point in VASP, 4 runs (168 atoms): 2,112 to 3,821 s each on 16 vCPUs (AMD EPYC)."]}